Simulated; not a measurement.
{"formula": "C11H10N2O3S", "space_group": "P-1", "property": "refractive index and optical absorption", "method": {"name": "r²SCAN+rVV10 by independent particles, moved to HSE06's gap, without excitons, local fields, phonons or spin–orbit coupling", "program": "dft", "known_error": "In our tests on three crystals of molecules or rare-gas atoms the refractive index was 6 to 9% too high, partly because their relaxed cells are denser than the measured ones."}, "notes": ["Local fields, which are strong in a molecule or a molecular ion, would lower the index most along its bonds, and can halve the birefringence, though they hardly changed a carbonate's.", "The onsets rest on HSE06's gap, which is too narrow in such crystals, and leave out excitons, which lower a real edge and so take back much of that error, or reverse it. In our two tests, that gap lay 0.3 and 0.4 eV above the measured edge of absorption.", "Coordinates of k are in the reciprocal axes of the conventional cell."], "caution": "Some of these results are doubtful; see the notes after them.", "structure": {"cell": {"a": 8.215, "b": 8.281, "c": 8.752, "alpha": 65.85, "beta": 69.22, "gamma": 86.92}, "sites": [["C", "2i", 0.0271, 0.2598, 0.4962], ["C", "2i", 0.0306, 0.7282, 0.9185], ["C", "2i", 0.041, 0.2427, 0.2243], ["C", "2i", 0.0484, 0.7114, 0.6297], ["C", "2i", 0.1964, 0.1723, 0.211], ["C", "2i", 0.1965, 0.6582, 0.9], ["C", "2i", 0.2105, 0.631, 0.6177], ["C", "2i", 0.2528, 0.1481, 0.6237], ["C", "2i", 0.2701, 0.1321, 0.3465], ["C", "2i", 0.28, 0.6033, 0.7636], ["C", "2i", 0.3081, 0.8521, 0.0466], ["H", "2i", 0.0323, 0.7033, 0.392], ["H", "2i", 0.1653, 0.1816, 0.7301], ["H", "2i", 0.1833, 0.908, 0.0605], ["H", "2i", 0.266, 0.1409, 0.0979], ["H", "2i", 0.2756, 0.0085, 0.6739], ["H", "2i", 0.3808, 0.2245, 0.5629], ["H", "2i", 0.3468, 0.8384, 0.1581], ["H", "2i", 0.4092, 0.9333, 0.918], ["H", "2i", 0.4841, 0.4896, 0.6463], ["H", "2i", 0.4841, 0.5049, 0.8396], ["O", "2i", 0.0536, 0.2338, 0.9548], ["O", "2i", 0.295, 0.5875, 0.4954], ["O", "2i", 0.4014, 0.0557, 0.3517], ["N", "2i", 0.1772, 0.1855, 0.4864], ["N", "2i", 0.4258, 0.5247, 0.7498], ["S", "2i", 0.2828, 0.628, 0.0659]], "relaxed_in": "r²SCAN+rVV10", "starting_structure": "a measured one from the Crystallography Open Database"}, "values": {"refractive_index_at_long_wavelengths": 1.99, "electronic_permittivity": 4.04, "refractive_index_at_589_nm": 2.44, "refractive_index_at_589_nm_by_polarisation": {"at 34° from b": 1.7, "at 32° from a": 2.61, "at 38° from c": 3.0}, "birefringence_at_long_wavelengths": 0.719, "birefringence_at_589_nm": 1.296, "abbe_number": null, "onset_of_direct_absorption_at_1_per_μm_eV": 2.08, "onset_above_band_gap_eV": 0.04, "onset_of_direct_absorption_at_10_per_μm_eV": 2.82, "direct_absorption_at_589_nm_per_μm": 3.5, "efficiency_of_an_ideal_solar_cell_0.5_μm_thick_by_direct_absorption_percent": 20.2}, "ground_state": {"method": "r²SCAN+rVV10", "program": "dft", "energy_above_hull_meV_per_atom": 218, "magnetic_order": "none"}, "notes_on_the_results": {"notes": ["Every transition is moved up by 0.70 eV, which makes the least direct gap 2.08 eV, as in HSE06. The band gap in HSE06 is 2.04 eV, and without phonons nothing is absorbed between the two.", "The transition across r²SCAN+rVV10's least direct gap, at the zone-boundary point k = (0, 0, 0.5), is weak: its Kane energy 2|p|²/m is 0.18 eV, as a mean over polarisations. No transition at that point up to 3.0 eV higher has a mean Kane energy of 1 eV.", "Some polarisation reaches 1 per μm at 2.08 eV, and at 2.48 eV all of them do, a spread of 0.40 eV. The first polarisation lies at 23° from c and the last at 48° from b, 61° apart.", "Up to 9 eV, the mean ε₂, smoothed by 0.1 eV, has 7 peaks, of which the lowest in energy and the most prominent are 1.2 at 2.2 eV, 4.7 at 3.1 eV, 2.9 at 5.7 eV and 1.7 at 6.6 eV.", "Light of 589 nm lies above the direct gap, so the index there is the real part of a complex one, which we haven't tested and which can change fast with the wavelength. The mean index rises by 0.0273 from 656 to 486 nm, for an Abbe number of 52.5, which doesn't count, since the crystal absorbs at or near those wavelengths.", "The mean indices, the absorption, its onsets and the efficiency are from n and k averaged over the three principal polarisations, whose permittivities are the eigenvalues of the complex tensor. The electronic permittivity is the mean of those eigenvalues in the static limit, and so needn't be the mean index squared. At 589 nm the three polarisations have indices of 1.71, 2.65 and 2.96, and coefficients 4πk/λ of 0.50, 0.76 and 9.2 per μm. The principal polarisations aren't all linear here, so their indices differ from those of linear ones, which give the birefringence. The onsets that are given for single polarisations are for linear ones, which needn't be these. Where the polarisations differ much, a real film or powder can be far from their mean, depending on its grains' size and orientation.", "Sunlight (AM1.5G) offers 13.7 mA/cm² above the band gap of 2.04 eV, of which a film 500 nm thick on a mirror, with no reflection at its front, absorbs 12.6. With only the radiative loss of a perfect absorber with that gap, a film's efficiency would be 20.2%.", "The remaining notes are on the crystal's structure and ground state.", "In our tests on crystals of molecules, so narrow a gap in r²SCAN+rVV10 was typically 25 to 40% narrower than HSE06's, which may itself be too narrow."]}, "run_times": {"this_property": ["HSE06 single point with band energies (54 atoms, 36 k-points, bands at 6 k-points): 32 s on 32 vCPUs (Intel Xeon).", "r²SCAN+rVV10 single point with independent-particle optics (54 atoms, 36 k-points, 18-point k-mesh for the optics, 214 bands, k·p interpolation between the k-points): 15 s on 16 vCPUs (AMD EPYC).", "r²SCAN+rVV10 single point with independent-particle optics (54 atoms, 36 k-points, 1 k-point for the optics, 64 empty bands): 43 s on 16 vCPUs (Intel Xeon).", "Together these used 33 vCPU-minutes."]}}